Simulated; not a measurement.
{"formula": "Mg14MnCrO16", "space_group": "Pmmm", "property": "Bader charges", "method": {"name": "r²SCAN+U (U = 1.7 eV on Mn and 1 eV on Cr), with Bader's analysis of the density", "program": "our DFT code", "known_error": "In our tests on over 100 crystals, our DFT code's and VASP's mean charges of an element differed by 0.01 e in the median, and by about 0.3 e at most, in perchlorates, where our DFT code's match a calculation with all the electrons."}, "notes": ["Sites are numbered by element in the order of the structure's list, and are given only where an element's atoms differ by 0.05 e or more.", "A Bader charge is not an oxidation state: in a salt it's usually smaller, and in an alloy it also counts how the atoms share the space.", "Our own script averages the atoms' charges, and gives any maximum of the density on a bond between two like atoms of a non-metal or metalloid to those atoms.", "The remaining notes are on the crystal's structure and ground state.", "In our tests on oxides, the gap in r²SCAN with a U missed measured ones by 0.5 eV on average, and was about as often too wide as too narrow.", "r²SCAN+U can choose the wrong magnetic order, or give one to a crystal that really has none.", "With a U, an order of the d orbitals can distort a crystal far more than it really does."], "caution": "The crystal's structure or ground state is in some doubt; see the notes after the results.", "structure": {"cell": {"a": 4.23, "b": 8.41, "c": 8.563}, "sites": [["Mg", "1a", 0, 0, 0], ["Mg", "1g", 0, 0.5, 0.5], ["Mg", "2o", 0.5, 0.2503, 0], ["Mg", "2p", 0.5, 0.252, 0.5], ["Mg", "2s", 0.5, 0, 0.2476], ["Mg", "2t", 0.5, 0.5, 0.2535], ["Mg", "4u", 0, 0.252, 0.2512], ["Mn", "1c", 0, 0, 0.5], ["Cr", "1e", 0, 0.5, 0], ["O", "1b", 0.5, 0, 0], ["O", "1d", 0.5, 0, 0.5], ["O", "1f", 0.5, 0.5, 0], ["O", "1h", 0.5, 0.5, 0.5], ["O", "2m", 0, 0.2525, 0], ["O", "2n", 0, 0.2545, 0.5], ["O", "2q", 0, 0, 0.2408], ["O", "2r", 0, 0.5, 0.263], ["O", "4v", 0.5, 0.2498, 0.2496]], "relaxed_in": "r²SCAN+U (U = 1.7 eV on Mn and 1 eV on Cr)", "starting_structure": "a calculated one from the Materials Project"}, "values": {"mean_charges_e": {"Mg": 1.74, "Mn": 1.46, "Cr": 1.42, "O": -1.71}, "charges_of_unlike_sites_e": {"O1": -1.74, "O2": -1.65, "O3": -1.63, "O4": -1.74, "O5": -1.68, "O6": -1.7, "O7": -1.7, "O8": -1.71, "O9": -1.74}, "mean_basin_volumes_Å3": {"Mg": 4.5, "Mn": 9.0, "Cr": 9.2, "O": 14.0}}, "ground_state": {"method": "r²SCAN+U", "program": "our DFT code", "energy_above_hull_meV_per_atom": 48, "magnetic_order": "antiferromagnetic"}, "notes_on_the_results": {"notes": ["The remaining notes are on the crystal's structure and ground state.", "The crystal's relaxation began in space group P4/mmm with 32 atoms in the primitive cell, and didn't keep that symmetry.", "The lowest calculated mixture of competing phases rests on the fitted energy of Mn, with which that metal's compounds are usually off by 0.1 eV for each of its atoms, and seldom by over 0.3. Alloys and other metal-rich compounds of Mn are left out in r²SCAN+U, and one of them might lower the mixture.", "In rougher runs, whose k-points may differ, another magnetic order lies only 3.3 meV per Mn or Cr atom above the one that is given, and has a gap in r²SCAN+U that is about 0.6 eV wider."]}, "run_times": {"this_property": ["Our DFT code, r²SCAN+U single point with Bader charges (128 atoms, 45 k-points, spin-polarised): 4.6 min on 16 vCPUs (AMD EPYC)."]}}